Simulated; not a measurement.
{"formula": "BaSrCu2Se2F2", "space_group": "P4mm", "property": "point defect", "of": {"defect": "F vacancy"}, "method": {"name": "r²SCAN supercell at one k-point, searched from several starting structures in PBEsol, corrected for its size, and set against HSE06's band edges", "program": "VASP 6.6.1, with our DFT code for the band edges and the permittivity, and pydefect 0.10.1 for the correction", "known_error": "Seven anion vacancies' levels were 0.6 eV from measured ones on average; formation energies were 0.5 eV off for Schottky and Frenkel pairs, nearly all in halides, and a like calculation of neutral oxygen vacancies was 0.8 eV off."}, "notes": ["Charges from +1 to −1 were calculated, in a supercell of 64 atoms whose images lie 11.7 Å apart. There, at one mean-value k-point, away from Γ, VASP relaxed six defect structures with PBEsol, and then, with r²SCAN, the best at each charge that the defect held. A relaxation stops, often at its first step in the second functional, once it is predicted to gain under 4 meV more in the first or 8 meV in the second, and that gain is counted. One that runs out of steps may have up to 50 meV left. The size correction (after Kumagai and Oba) uses a static permittivity of 11.9 to 13.1 by axis.", "F₂ is taken as no richer than at 1000 K and 1 bar, and all else is at 0 K.", "The remaining notes are on the crystal's structure and ground state.", "r²SCAN puts Cu's and Ag's filled d levels too high, so such a compound's gap is typically 0.6 to 1.1 eV too narrow, and can close."], "caution": "Some of these results are doubtful; see the notes after them.", "structure": {"cell": {"a": 4.134, "c": 9.022}, "sites": [["Ba", "1a", 0, 0, 0], ["Sr", "1b", 0.5, 0.5, 0.3323], ["Cu", "2c", 0.5, 0, 0.659], ["Se", "1a", 0, 0, 0.501], ["Se", "1b", 0.5, 0.5, 0.8199], ["F", "2c", 0.5, 0, 0.1803]], "relaxed_in": "r²SCAN", "starting_structure": "a calculated one from the Open Quantum Materials Database"}, "values": {"host_band_gap_eV": 2.53, "stable_charges": [1, 0], "transition_levels": [{"charges": "+1/0", "above_valence_band_eV": 1.65, "below_conduction_band_eV": 0.88}], "formation_energy_with_fermi_level_at_valence_band_top_eV": {"+1": 0.78, "0": 2.43, "-1": 5.38}, "formation_energy_with_fermi_level_in_mid_gap_eV": 2.04, "growth_for_these_energies": {"favours_the_defect": "most", "chemical_potentials_from_elements_at_0_K_eV": {"F": -4.23}, "in_equilibrium_with": ["the phases into which the crystal would decompose, in its place", "elemental Cu", "solid BaCuSeF from the Materials Project", "solid BaSe from the Materials Project"]}, "opposite_growth": {"chemical_potentials_from_elements_at_0_K_eV": {"F": -4.12}, "in_equilibrium_with": ["the phases into which the crystal would decompose, in its place", "solid BaCuSeF from the Materials Project", "solid SrCuSeF from the Materials Project", "solid Cu₃Se₂ from the Materials Project", "solid SrF₂ from the Materials Project", "solid BaCuSe₂ (structure by analogy)"], "adds_to_formation_energy_eV": 0.11}, "unpaired_electrons": {"+1": 0, "0": 1}, "capture_of_a_carrier": {"charge_before": 0, "captures": "hole", "zero_phonon_line_eV": 1.65, "relaxation_energy_eV": 0.58, "mean_phonon_energy_meV": 21, "huang_rhys_factor": 27.7, "classical_barrier_to_nonradiative_capture_eV": 0.49, "emission_peak_if_radiative_eV": 1.07, "emission_width_at_300_K_eV": 0.42}}, "ground_state": {"method": "r²SCAN", "program": "our DFT code", "energy_above_hull_meV_per_atom": 6, "magnetic_order": "none"}, "notes_on_the_results": {"notes": ["Aligned by the mean electrostatic potential, HSE06's valence-band top lies 0.63 eV below r²SCAN's, and its conduction-band bottom 0.09 eV above r²SCAN's, whose gap is 1.80 eV with the supercell's settings. Unless it is said below, a deep level stays put while those edges move, so its depth changes by that edge's shift.", "No negative state was found to be stable in the gap (though the crossing (0/−1) lies only 0.42 eV inside the conduction band).", "At a charge of +1, its 2 nearest Sr (at first 2.48 Å away) move about 0.2 Å outwards, its 2 nearest Ba (at first 2.63 Å away) move about 0.1 Å outwards, and its 4 nearest F (at first 2.92 Å away) move about 0.15 Å inwards. At a charge of 0, with one unpaired electron and 71% of the atoms' spin on two Ba and two Sr, its 2 nearest Sr (at first 2.48 Å away) move about 0.05 Å outwards, its 2 nearest Ba (at first 2.63 Å away) move by under 0.05 Å on average, and its 4 nearest F (at first 2.92 Å away) move by under 0.05 Å on average.", "These energies put the crystal 6 meV per atom above its competing phases of other formulas, which is within the functional's error, so it is taken as level with them, which narrows the chemical potentials' range or fixes them.", "At a charge of 0 the defect can capture a hole from the valence-band top, which frees 1.65 eV. The atoms then move, by 3.3 amu^½ Å in mass-weighted distance, and give 0.58 eV to phonons, so the emission peaks at 1.07 eV. Of that relaxation, 0.19 eV is the correction for the cell's size, mostly for the ions' polarisation beyond it. The motion and its forces are only those within the cell. By the forces that set off that motion, the phonons' mean energy is 21 meV, and so the Huang–Rhys factor is 28. That makes the band 0.26 eV wide at half its height in the cold, and 0.42 eV at 300 K. The two states' parabolas cross 0.49 eV up, which is the classical barrier to capture without light. Any error in HSE06's gap passes into these energies. Stiff modes rule the phonons' mean energy, so the Huang–Rhys factor is a lower bound. In our tests in GaN, this method's emission peaks were 0.15 to 0.9 eV too low.", "At a charge of −1, where it isn't stable, the last carriers may be the band's own, which only so small a cell holds near the defect. HSE06 often makes so wide a gap too narrow, by a few tenths of an eV or, in the widest, by over 2 eV, so levels may lie further from one edge or both than is given, and one just inside the true gap may be missed. The edges' error also passes into the formation energies of charged states, and of those with a shallow or localised carrier."]}, "run_times": {"this_property": ["Our DFT code, r²SCAN single point (8 atoms, 64 k-points): 7 s on 4 vCPUs (Intel Xeon).", "Our DFT code, HSE06 single point (8 atoms, 64 k-points): 15 s on 16 vCPUs (AMD EPYC).", "Our DFT code, r²SCAN single point with band energies (8 atoms, 128 k-points, bands at 4 k-points): 12 s on 4 vCPUs (Intel Xeon).", "Our DFT code, r²SCAN DFPT Γ-point phonons, permittivity and Born charges with their ground state (8 atoms, 100 k-points, further k-points of its own for the field's response): 36 s on 16 vCPUs (AMD EPYC).", "pydefect, finite-size charge corrections, 7 runs: 2 to 3 s each on 4 vCPUs, summing to 18 s.", "Its runs, timed or not, include those on the perfect crystal, and any on an element, but not those behind its hull of competing phases."]}}